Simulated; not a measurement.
{"formula": "Ca3MoO6", "space_group": "R-3", "property": "dielectric response", "method": {"name": "r²SCAN perturbation theory, at 0 K", "program": "dft", "known_error": "In our tests against measurements, in r²SCAN, electronic permittivities under 5, in transition metals' compounds, were typically 10% off (4 crystals), and static ones under 20 were 4% off (85, mostly measured at room temperature)."}, "notes": ["The indices and the reflectance, at normal incidence, hold well below the gap and above the vibrations, and the polarisability is by Clausius and Mossotti's relation. A single permittivity is a mean over directions, and the single index and the reflectance follow from the mean electronic permittivity. The principal indices are listed lowest first, and the birefringence is their spread.", "Tensors have x along a and y in the plane of a and b, and a Born tensor is that of the atom at its site's listed position, with a row for each direction of the field. An element's sites are numbered in the structure's order.", "The listed frequencies are harmonic, at Γ and transverse, with each degenerate set given once. Stability away from Γ wasn't calculated.", "The remaining notes are on the crystal's structure and ground state.", "The gap in r²SCAN is typically 20 to 30% too narrow, by our tests."], "structure": {"cell": {"a": 9.346, "c": 10.937}, "sites": [["Ca", "18f", 0.0423, 0.27, 0.2047], ["Mo", "3a", 0, 0, 0], ["Mo", "3b", 0, 0, 0.5], ["O", "18f", 0.0264, 0.1775, 0.8961], ["O", "18f", 0.0269, 0.185, 0.4037]], "relaxed_in": "r²SCAN", "starting_structure": "a calculated one from the Alexandria database"}, "values": {"static_permittivity": 15.7, "electronic_permittivity": 4.0, "ionic_permittivity": 11.7, "refractive_index": 2.0, "principal_refractive_indices": [1.965, 2.015, 2.015], "birefringence": 0.05, "reflectance_below_the_gap": 0.111, "electronic_polarisability_Å3_per_formula_unit": 16.4, "static_permittivity_tensor": [[16.7, 0, 0], [0, 16.7, 0], [0, 0, 13.9]], "electronic_permittivity_tensor": [[4.06, 0, 0], [0, 4.06, 0], [0, 0, 3.86]], "born_charges_e": [{"site": "Ca", "mean": 2.49, "tensor": [[2.26, -0.11, -0.14], [-0.05, 2.82, -0.12], [-0.44, 0.13, 2.4]]}, {"site": "Mo1", "mean": 7.03, "tensor": [[6.76, 0, 0], [0, 6.76, 0], [0, 0, 7.59]]}, {"site": "Mo2", "mean": 7.13, "tensor": [[7.72, 0.16, 0], [-0.16, 7.72, 0], [0, 0, 5.94]]}, {"site": "O1", "mean": -2.42, "tensor": [[-1.93, 0.53, -0.55], [0.53, -3.01, 1.16], [-0.46, 1.13, -2.32]]}, {"site": "O2", "mean": -2.43, "tensor": [[-1.76, 0.56, -0.41], [0.56, -3.2, 1.05], [-0.32, 1.07, -2.33]]}], "infrared_active_frequencies_cm-1": [112, 118, 153, 198, 230, 235, 252, 276, 298, 307, 317, 327, 369, 374, 432, 440, 502, 534, 561, 573], "permittivity_that_each_adds": [0.07, 0.01, 0.75, 0.17, 2.76, 0.01, 1.49, 0.38, 0.84, 0.08, 0.04, 0.41, 0.4, 2.51, 0.07, 0.19, 0.24, 0.89, 0.35, 0.09], "other_optical_frequencies_cm-1": [189, 195, 206, 227, 238, 247, 266, 296, 301, 315, 428, 433, 435, 468, 558, 623, 763, 778], "highest_polar_longitudinal_frequency_cm-1": 731}, "ground_state": {"method": "r²SCAN", "program": "dft", "energy_above_hull_meV_per_atom": 0, "magnetic_order": "none"}, "notes_on_the_results": {"notes": ["Of the 11.7 that the ions add to the mean permittivity, 2.76 comes from the vibration at 230 cm⁻¹ (kinetic energy 46% Ca and 44% O), 2.51 from that at 374 cm⁻¹ (52% O, 34% Mo and 14% Ca) and 1.49 from that at 252 cm⁻¹ (54% Ca and 41% O). The lowest vibration that adds 0.1 or more is at 153 cm⁻¹ (52% Ca, 28% Mo and 20% O), and adds 0.75. The polar vibrations' mean frequency, weighted by what each adds and taken over inverse squares, is 271 cm⁻¹.", "The lowest optical vibration's kinetic energy is 47% Ca, 31% Mo and 22% O, and the highest one's 99% O.", "The structure's symmetry forbids piezoelectricity."]}, "run_times": {"this_property": ["r²SCAN DFPT Γ-point phonons, permittivity and Born charges with their ground state (20 atoms, 54 k-points): 6.0 min on 16 vCPUs (Intel Xeon)."]}}